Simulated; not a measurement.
{"formula": "Hg3Te2I2", "space_group": "C2/c", "property": "electric field gradients and quadrupole couplings", "method": {"name": "r²SCAN+rVV10", "program": "dft", "known_error": "These runs use's own PAW data, which differ from the ground state's."}, "notes": ["The gradients are for atoms at rest. Vzz is the tensor's principal value of largest size. A coupling is the size of eQVzz/h, for the isotope's tabulated quadrupole moment Q (Stone, IAEA, INDC(NDS)-0833, 2021). A site's number counts its element's sites in the structure's order.", "Spin–orbit coupling is left out, which can move the gradients at and beside Hg, Te and I. In our tests it moved some heavy elements' by next to nothing, and Bi's in Bi₂Se₃ by over half.", "The remaining notes are on the crystal's structure and ground state.", "The gap in r²SCAN+rVV10 is typically 20 to 30% too narrow, by our tests.", "With spin–orbit coupling a gap in r²SCAN+rVV10 is usually too narrow, so it needn't be nearer the real one than the gap without."], "caution": "Some of these results are doubtful; see the notes after them.", "structure": {"cell": {"a": 14.306, "b": 9.71, "c": 14.455, "beta": 100.12}, "sites": [["Hg", "4c", 0.25, 0.25, 0], ["Hg", "4e", 0, 0.6771, 0.25], ["Hg", "8f", 0.0253, 0.2756, 0.485], ["Hg", "8f", 0.1243, 0.0112, 0.1736], ["Te", "8f", 0.1426, 0.2647, 0.6541], ["Te", "8f", 0.1441, 0.2827, 0.1357], ["I", "8f", 0.1091, 0.0175, 0.3868], ["I", "8f", 0.1303, 0.4801, 0.3839]], "relaxed_in": "r²SCAN+rVV10", "starting_structure": "a measured one from the Crystallography Open Database"}, "values": {"sites": {"Hg1": {"Vzz_1e21_V_per_m2": -52.8, "asymmetry": 0.14, "Vzz_axis": "towards a neighbouring Te", "isotope": "201Hg", "quadrupole_coupling_size_MHz": 494, "highest_NQR_line_MHz": 248}, "Hg2": {"Vzz_1e21_V_per_m2": -42.8, "asymmetry": 0.04, "Vzz_axis": "towards a neighbouring Te", "isotope": "201Hg", "quadrupole_coupling_size_MHz": 400, "highest_NQR_line_MHz": 200}, "Hg3": {"Vzz_1e21_V_per_m2": -41.8, "asymmetry": 0.43, "Vzz_axis": "towards a neighbouring Te", "isotope": "201Hg", "quadrupole_coupling_size_MHz": 391, "highest_NQR_line_MHz": 201}, "Hg4": {"Vzz_1e21_V_per_m2": -46.7, "asymmetry": 0.29, "Vzz_axis": "along b (towards a neighbouring Te)", "isotope": "201Hg", "quadrupole_coupling_size_MHz": 437, "highest_NQR_line_MHz": 222}, "Te1": {"Vzz_1e21_V_per_m2": -14.4, "asymmetry": 0.36}, "Te2": {"Vzz_1e21_V_per_m2": -15.6, "asymmetry": 0.48}, "I1": {"Vzz_1e21_V_per_m2": 15.2, "asymmetry": 0.93, "isotope": "127I", "quadrupole_coupling_size_MHz": 252, "highest_NQR_line_MHz": 67.4}, "I2": {"Vzz_1e21_V_per_m2": 18.5, "asymmetry": 0.82, "isotope": "127I", "quadrupole_coupling_size_MHz": 308, "highest_NQR_line_MHz": 83.9}}}, "ground_state": {"method": "r²SCAN+rVV10", "program": "dft", "energy_above_hull_meV_per_atom": 0, "magnetic_order": "none"}, "notes_on_the_results": {"notes": ["We haven't compared a gradient at Hg1, Hg2, Hg3 and Hg4 with measurement, so the known error doesn't cover it.", "Where the asymmetry is near 1, Vzz's sign and axis say little.", "The remaining notes are on the crystal's structure and ground state.", "The ground state's band edges weren't searched for again with spin–orbit coupling, so its gap with that may be too wide."]}, "run_times": {"this_property": ["r²SCAN+rVV10 single point with electric field gradients (28 atoms, 48 k-points): 24 s on 16 vCPUs (Intel Xeon)."]}}